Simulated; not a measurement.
{"formula": "KTlPuCl6", "space_group": "P-31c", "property": "effective masses", "method": {"name": "r²SCAN+rVV10 without spin–orbit coupling or phonons, as the bare bands' conductivity masses, averaged over each edge's carriers at 300 K", "program": "The DFT code and BoltzTraP2 26.3.1"}, "notes": ["A carrier's mass is the harmonic mean over directions.", "The distance to the next band is the least at one k-point, among the states within 0.1 eV of the edge.", "The masses are averaged over magnetic domains.", "A density-of-states mass is that of one band with both spins which would hold as many carriers.", "The moments are held in their order, which a real crystal may have lost at 300 K. Another order, even of nearly the same energy, can halve or double a heavy mass.", "Values are capped at 50 mₑ. A heavier mass is only rough, and the interpolation's noise can make it far too light.", "The calculated cell is nearly 2 copies of a smaller one. That folds the bands, so the next band can be the same one, brought from another wavevector.", "In reality an actinide's 5f bands are much changed by spin–orbit coupling and by correlation, which are left out, so the figures for any edge that is made of them are only a rough guide.", "The remaining notes are on the crystal's structure and ground state.", "A partly filled 5f shell has several states in r²SCAN, and a calculation can end in one that is up to 0.1 eV per atom above the lowest, with another gap and another ranking of the magnetic orders.", "r²SCAN puts the filled 5f levels of plutonium too high and the empty ones too low, so the real gap may be much wider than r²SCAN's, as it was by 1.5 to 2 eV in our tests of three dioxides.", "With spin–orbit coupling a gap in r²SCAN+rVV10 is usually too narrow, so it needn't be nearer the real one than the gap without.", "r²SCAN+rVV10 can choose the wrong magnetic order, or give one to a crystal that really has none."], "caution": "Some of these results are doubtful; see the notes after them.", "structure": {"cell": {"a": 7.663, "c": 11.675}, "sites": [["K", "2c", "1/3", "2/3", 0.25], ["Tl", "2b", 0, 0, 0], ["Pu", "2d", "2/3", "1/3", 0.25], ["Cl", "12i", 0.0496, 0.386, 0.6257]], "relaxed_in": "r²SCAN+rVV10", "starting_structure": "a calculated one from the Alexandria database"}, "values": {"electron_mass_mₑ": "over 50", "electron_masses_by_direction_mₑ": {"in the ab plane": "over 50", "along c": "over 50"}, "electron_density_of_states_mass_mₑ": 14, "effective_density_of_conduction_states_at_300_K_per_cm3": 1.4e+21, "distance_to_the_next_conduction_band_of_its_spin_eV": 0.0, "distance_to_the_conduction_bottom_of_the_other_spin_eV": 1.05, "hole_mass_mₑ": 12, "hole_masses_by_direction_mₑ": {"in the ab plane": 14, "along c": 10}, "hole_density_of_states_mass_mₑ": 7.1, "effective_density_of_valence_states_at_300_K_per_cm3": 4.8e+20, "distance_to_the_next_valence_band_of_its_spin_eV": 0.0, "distance_to_the_valence_top_of_the_other_spin_eV": 0.06}, "ground_state": {"method": "r²SCAN+rVV10", "program": "dft", "energy_above_hull_meV_per_atom": 39, "magnetic_order": "ferromagnetic", "kind_of_order_is_decided_in_this_method": false}, "notes_on_the_results": {"notes": ["Electrons: 190 mₑ in the ab plane and 160 along c, with a harmonic mean of 180. Their density-of-states mass, that of one band with both spins which would hold as many carriers as all their valleys do, is 14.4 mₑ. Two bands of one spin meet at the edge, to within 5 meV. The other spin's edge lies about 1.05 eV higher.", "The gap of these bands, 1.13 eV, is well under HSE06's, 2.08, so their edges may be other states than the real ones, or have other shapes.", "The remaining notes are on the crystal's structure and ground state.", "The ground state's moments on plutonium are the spins alone, without the orbital moments that spin–orbit coupling brings. The real moments on plutonium, and their order, may be quite different, or they may vanish.", "The magnetic order is undecided, since the lowest states are too close to rank with confidence.", "A distortion to a lower symmetry strains the crystal by up to 0.2% and shifts atoms by up to 0.07 Å, which is averaged out in the structure that is given.", "The magnetic order is in doubt, since the runs that ranked the orders may have filled the orbitals differently.", "The ground state's band edges weren't searched for again with spin–orbit coupling, so its gap with that may be too wide."], "on_the_method": {"known_error": "We have no test on magnets or on bands as narrow as its electrons' and holes', whose masses depend strongly on the functional, and whose real carriers often hop as small polarons."}}, "run_times": {"this_property": ["r²SCAN+rVV10 single point with band energies, 8 runs (36 atoms, 45 k-points, spin-polarised): from 9.7 min (bands at 1 k-point) to 17 min (bands at 160 k-points) on 16 vCPUs (Intel Xeon), summing to 1.8 h.", "BoltzTraP2, band interpolation and Boltzmann transport (36 atoms, 28 bands, 218 irreducible k-points): 8 s on 4 vCPUs (AMD EPYC).", "Together these used 30 vCPU-hours."]}}